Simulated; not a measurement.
{"formula": "VCrFe14", "space_group": "Cmmm", "property": "relaxed structure and formation energy", "method": {"name": "r²SCAN", "program": "dft", "known_error": "On magnetic metals in our tests, it missed measured formation enthalpies by 0.08 eV per atom and volumes by 2% on average. Its competing phases and elements may have used any of our builds. Put on one zero, their energies agreed within 0.13 meV per atom in nine of ten, but about one magnetic run in fifty ended in another state."}, "notes": ["A learned potential took the relaxation's first steps, and DFT finished it. No distortion of lower symmetry was looked for, except any that an order of spins or orbitals brings, so the crystal may be unstable against one.", "The hull is built from a list of measured and predicted phases of these elements, in the same method. Most of those were relaxed by a learned potential and then loosely by DFT, which in a few left the potential's cell as it was.", "In our tests the cohesive energies of 22 transition metals missed by 0.4 eV per atom on average, and a compound carries its elements' errors in proportion.", "The states at the Fermi level are averaged over about 0.1 eV.", "A label such as Fe1 counts that element's sites, in the structure's order.", "The formation energy is relative to bcc V, antiferromagnetic bcc Cr and ferromagnetic bcc Fe.", "Our list of phases has no other structure of this formula, so none was compared.", "r²SCAN puts the magnetic metals Cr, Fe and Co too low in energy beside many of their compounds, so one that has been made can seem unstable, most of all where that element is among its competing phases. In our tests, the formation energies of CoSb, Co₂P, Zr₂Co, HfCo₂, FeGe, FeSi and Cr₃Si lay about 0.1 to 0.2 eV per atom above measured ones, but those of Pt's alloys with Cr or Fe (CrPt₃, FePt, FePt₃ and Fe₃Pt) lay about as far below.", "r²SCAN can give a metal moments that are too large, or that the real one lacks, and can choose the wrong order."], "structure": {"cell": {"a": 5.846, "b": 8.044, "c": 8.034}, "sites": [["V", "2a", 0, 0, 0], ["Cr", "2b", 0.5, 0, 0], ["Fe", "2c", 0.5, 0, 0.5], ["Fe", "2d", 0, 0, 0.5], ["Fe", "4e", 0.25, 0.25, 0], ["Fe", "4f", 0.25, 0.25, 0.5], ["Fe", "8n", 0, 0.2507, 0.2503], ["Fe", "8o", 0.2484, 0, 0.2519]], "relaxed_in": "r²SCAN", "before_relaxation": {"source": "a calculated one from the Alexandria database", "space_group": "Cmmm", "cell": {"a": 5.775, "b": 8.013, "c": 7.991}, "sites": [["V", "2a", 0, 0, 0], ["Cr", "2b", 0.5, 0, 0], ["Fe", "2c", 0.5, 0, 0.5], ["Fe", "2d", 0, 0, 0.5], ["Fe", "4e", 0.25, 0.25, 0], ["Fe", "4f", 0.25, 0.25, 0.5], ["Fe", "8n", 0, 0.2502, 0.2504], ["Fe", "8o", 0.2508, 0, 0.2481]]}}, "values": {"formation_energy_eV_per_atom": -0.01, "energy_above_hull_meV_per_atom": 30, "cohesive_energy_eV_per_atom": 4.6, "band_gap_eV": 0.0, "states_at_fermi_level_per_eV_per_atom": 0.45, "unenhanced_sommerfeld_coefficient_mJ_per_K2_per_mol_of_atoms": 1.05, "density_g_per_cm3": 7.78, "volume_Å3_per_atom": 11.81, "magnetic_order": "ferrimagnetic", "kind_of_order_is_decided_in_this_method": true, "net_moment_μB_per_formula_unit": 30.69, "dimensions_of_bonding": 3, "is_polar": false, "nearest_neighbours_Å": {"Fe–Fe": 2.47, "Cr–Fe": 2.49, "V–Fe": 2.49}, "neighbours": {"V": "12 Fe (8 at 2.49 and 4 at 2.85 Å) and 2 Cr at 2.92 Å", "Cr": "12 Fe (4 at 2.49, 4 at 2.50 and 4 at 2.84 Å) and 2 V at 2.92 Å", "Fe1, Fe2 and Fe4": "14 Fe (8 at 2.47 to 2.49 and 6 at 2.83 to 2.92 Å)", "Fe3": "2 V at 2.49 Å, 2 Cr at 2.49 Å and 10 Fe (4 at 2.49, 4 at 2.85 and 2 at 2.92 Å)", "Fe5": "12 Fe (8 at 2.48 to 2.49 and 4 at 2.84 to 2.92 Å), 1 Cr at 2.84 Å and 1 V at 2.85 Å", "Fe6": "12 Fe (6 at 2.47 to 2.49 and 6 at 2.83 to 2.94 Å), 1 V at 2.49 Å and 1 Cr at 2.50 Å"}, "lowest_mixture_of_other_formulas": [{"formula": "VFe7", "space_group": "I4/mmm", "share_of_atoms": 0.5, "formation_energy_eV_per_atom": -0.08, "structure_is_from": "our own calculations"}, {"formula": "Fe", "share_of_atoms": 0.438}, {"formula": "Cr", "share_of_atoms": 0.062}], "energy_above_that_mixture_meV_per_atom": 30}, "notes_on_the_results": {"notes": ["The relaxed crystal is itself among the listed phases, one from Alexandria."]}, "run_times": {"relaxation_and_ground_state": ["The learned potential PET-OMat, first guess at the structure, which DFT may not use (16 atoms): 19 s on 4 vCPUs (AMD EPYC).", "r²SCAN single point (16 atoms, 48 k-points, spin-polarised): 1.9 min on 4 vCPUs (Intel Xeon).", "r²SCAN single point, 3 runs (16 atoms, 256 k-points, spin-polarised, light settings): 59 s to 3.8 min each on 16 vCPUs, summing to 7.1 min.", "r²SCAN relaxation, 2 runs (16 atoms, 240 k-points, spin-polarised): 22 s (6 steps) and 4.6 min (9 steps) on 16 vCPUs.", "r²SCAN single point (16 atoms, 256 k-points, light settings): 36 s on 4 vCPUs (Intel Xeon).", "r²SCAN single point, 85 runs (16 atoms, spin-polarised): from 8 s (256 k-points, light settings) to 3.3 min (1,188 k-points) on 16 vCPUs, summing to 68 min.", "r²SCAN single point with band energies (16 atoms, 1,152 k-points, bands at 193 k-points, spin-polarised): 75 s on 16 vCPUs (AMD EPYC).", "Together these used 22 vCPU-hours."]}}